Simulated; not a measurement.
{"formula": "Cd(NH3)2B6O10N2H6", "space_group": "Fdd2", "property": "one free layer's structure and bands, and the energy to peel it off the crystal", "method": {"name": "r²SCAN+rVV10, with HSE06 for the gap that is marked so", "program": "dft", "known_error": "In our tests its exfoliation energies lay within the wide scatter of measurements for three crystals and 35% under the one measurement for a fourth, the gaps of 11 monolayers were on average a fifth narrower than tunnelling spectra give on a substrate (which itself narrows them), and the ionisation energies of three dichalcogenides were within 0.15 eV of the usual values on a substrate, so that with the narrow gaps their affinities came out 0.4 to 0.6 eV too large, while wide-gap BN's ionisation energy was 1.5 eV too small. Those tests were all without HSE06."}, "notes": ["The layers touch through hydrogen atoms and may be held by hydrogen bonds, which hold none of the crystals in our tests.", "The layer's values leave out spin–orbit coupling.", "The shortest contact between the crystal's layers is O–H.", "The layer was relaxed with about 14 Å of vacuum between its images, keeping its symmetry, and wasn't tested for distortions or unstable vibrations. Its cell is converged to about 0.3% by its stress, with any steps made between relaxations in fixed cells.", "The space group and the ground state are the bulk crystal's, as are the sizes of the errors in the later notes, though their warnings about the method hold for the layer too.", "The remaining notes are on the crystal's structure and ground state.", "The gap in r²SCAN+rVV10 is typically 20 to 30% too narrow, by our tests."], "caution": "Some of these results are doubtful; see the notes after them.", "structure": {"free_layer": {"layer_group_in_its_standard_setting": "c211", "cell": {"a": 6.517, "b": 6.517, "gamma": 96.23}, "columns": ["element", "x", "y", "height_Å"], "atoms": [["Cd", 0.9921, 0.9921, 0.0], ["B", 0.7216, 0.6613, -1.54], ["B", 0.6318, 0.3134, -0.605], ["B", 0.5317, 0.9254, -0.4], ["B", 0.9254, 0.5317, 0.4], ["B", 0.3134, 0.6318, 0.605], ["B", 0.6613, 0.7216, 1.54], ["O", 0.6329, 0.8492, -1.574], ["O", 0.5845, 0.4749, -1.4], ["O", 0.911, 0.6638, -0.804], ["O", 0.4965, 0.1391, -0.643], ["O", 0.3273, 0.8086, -0.143], ["O", 0.8086, 0.3273, 0.143], ["O", 0.1391, 0.4965, 0.643], ["O", 0.6638, 0.911, 0.804], ["O", 0.4749, 0.5845, 1.4], ["O", 0.8492, 0.6329, 1.574], ["N", 0.8089, 0.6483, -3.183], ["N", 0.118, 0.1878, -1.767], ["N", 0.1878, 0.118, 1.767], ["N", 0.6483, 0.8089, 3.183], ["H", 0.7044, 0.7027, -3.803], ["H", 0.8286, 0.5008, -3.426], ["H", 0.9464, 0.7368, -3.248], ["H", 0.0623, 0.1564, -2.696], ["H", 0.274, 0.1771, -1.716], ["H", 0.0959, 0.335, -1.513], ["H", 0.335, 0.0959, 1.513], ["H", 0.1771, 0.274, 1.716], ["H", 0.1564, 0.0623, 2.696], ["H", 0.7368, 0.9464, 3.248], ["H", 0.5008, 0.8286, 3.426], ["H", 0.7027, 0.7044, 3.803]], "relaxed_in": "r²SCAN+rVV10"}, "bulk_crystal": {"cell": {"a": 9.636, "b": 23.421, "c": 8.816}, "sites": [["Cd", "8a", 0, 0, 0.0055], ["B", "16b", 0.0237, 0.0694, 0.7021], ["B", "16b", 0.0474, 0.24, 0.9942], ["B", "16b", 0.0923, 0.2758, 0.7367], ["O", "16b", 0, 0.2514, 0.8362], ["O", "16b", 0.0486, 0.0577, 0.5403], ["O", "16b", 0.0775, 0.2703, 0.5839], ["O", "16b", 0.1186, 0.4379, 0.2497], ["O", "16b", 0.1225, 0.0395, 0.8003], ["N", "16b", 0.0073, 0.416, 0.6354], ["N", "16b", 0.0501, 0.1362, 0.7209], ["H", "16b", 0.0169, 0.3385, 0.1586], ["H", "16b", 0.0371, 0.1204, 0.0923], ["H", "16b", 0.042, 0.1501, 0.8312], ["H", "16b", 0.0464, 0.0713, 0.23], ["H", "16b", 0.1018, 0.3992, 0.943], ["H", "16b", 0.1063, 0.4067, 0.6656]], "relaxed_in": "r²SCAN+rVV10", "starting_structure": "a calculated one from the Materials Project"}}, "values": {"exfoliation_energy_meV_per_Å2": 68.5, "exfoliation_energy_meV_per_atom": 88, "exfoliation_energy_without_relaxing_the_layer_meV_per_Å2": 85.2, "layer_band_gap_eV": 3.43, "layer_gap_is_direct": true, "layer_valence_top_at": "Γ", "layer_conduction_bottom_at": "Γ", "layer_band_gap_hse06_eV": 4.07, "layer_ionisation_energy_eV": 3.91, "layer_electron_affinity_eV": 0.48, "layer_magnetic_order": "none", "layer_thickness_between_outermost_nuclei_Å": 7.61, "layer_strain_when_freed_percent": {"least": -1.3, "greatest": 0.7}, "layer_spacing_in_the_crystal_Å": 5.86, "shortest_contact_between_layers_Å": 1.83}, "ground_state": {"method": "r²SCAN+rVV10", "program": "dft", "energy_above_hull_meV_per_atom": 0, "magnetic_order": "none"}, "notes_on_the_results": {"notes": ["The layer changes its shape when it's freed, with atoms moving by up to 0.8 Å.", "Where the edges lie is less sure than the gap, since other valleys may come close.", "In HSE06, by the DFT code, at the same positions and without spin–orbit coupling, the layer's gap is 4.07 eV, direct or nearly so. The crystal's gap in HSE06 is 6.14 eV.", "The lowest empty level lies so near the vacuum's that it may be a diffuse state, which spreads out from the layer's faces. Its depth, and so the gap and the affinity, can depend much on the functional."]}, "run_times": {"this_property": ["r²SCAN+rVV10 single point, 8 runs: from 10 s (33 atoms, 16 k-points, cell with vacuum) to 27 s (66 atoms, 48 k-points) on 16 vCPUs (AMD EPYC), summing to 2.8 min.", "r²SCAN+rVV10 relaxation in a fixed cell, 5 runs: from 15 s (33 atoms, 16 k-points, cell with vacuum, 6 steps) to 74 s (66 atoms, 48 k-points, 10 steps) on 16 vCPUs (AMD EPYC), summing to 2.7 min.", "r²SCAN+rVV10 single point with band energies, 2 runs (33 atoms, 16 k-points, cell with vacuum): 13 s (bands at 10 k-points) and 21 s (bands at 36 k-points) on 16 vCPUs (AMD EPYC).", "HSE06 single point (33 atoms, 9 k-points, cell with vacuum): 20 s on 32 vCPUs (AMD EPYC).", "HSE06 single point (66 atoms, 15 k-points): 29 s on 16 vCPUs (AMD EPYC).", "Together these used 1.9 vCPU-hours."]}}